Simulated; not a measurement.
{"formula": "Al2O3", "space_group": "Pna2_1", "property": "point defect", "of": {"defect": "O vacancy", "site": ["O", "4a", 0.0186, 0.1685, 0.1411]}, "method": {"name": "r²SCAN supercell at one k-point, searched from several starting structures in PBEsol, corrected for its size, and set against HSE06's band edges", "program": "VASP 6.6.1, with our DFT code for the band edges and the permittivity, and pydefect 0.10.1 for the correction", "known_error": "Seven anion vacancies' levels were 0.6 eV from measured ones on average; formation energies were 0.5 eV off for Schottky and Frenkel pairs, nearly all in halides, and a like calculation of neutral oxygen vacancies was 0.8 eV off."}, "notes": ["The remaining notes are on the crystal's structure and ground state.", "A real form can lie above another if it is made at high pressure or temperature. DFT can also misrank two forms, as r²SCAN puts rutile above anatase, and hcp Co above bcc.", "The gap in r²SCAN is typically 20 to 30% too narrow, by our tests."], "caution": "Some of these results are doubtful; see the notes after them.", "structure": {"cell": {"a": 4.837, "b": 8.312, "c": 8.937}, "sites": [["Al", "4a", 0.1732, 0.0305, 0], ["Al", "4a", 0.1837, 0.66, 0.0098], ["Al", "4a", 0.1861, 0.346, 0.7881], ["Al", "4a", 0.177, 0.3476, 0.2007], ["O", "4a", 0.0204, 0.8243, 0.1288], ["O", "4a", 0.0216, 0.4881, 0.6353], ["O", "4a", 0.0186, 0.1685, 0.1411], ["O", "4a", 0.1567, 0.6686, 0.3742], ["O", "4a", 0.157, 0.999, 0.4054], ["O", "4a", 0.1567, 0.3388, 0.3997]], "relaxed_in": "r²SCAN", "starting_structure": "a measured one from the Crystallography Open Database"}, "values": {"host_band_gap_eV": 7.0, "stable_charges": [2, 1, 0, -1], "transition_levels": [{"charges": "+2/+1", "above_valence_band_eV": 3.06, "below_conduction_band_eV": 3.93}, {"charges": "+1/0", "above_valence_band_eV": 3.39, "below_conduction_band_eV": 3.61}, {"charges": "0/-1", "above_valence_band_eV": 6.59, "below_conduction_band_eV": 0.41}], "formation_energy_with_fermi_level_at_valence_band_top_eV": {"+2": -5.16, "+1": -2.1, "0": 1.29, "-1": 7.89, "-2": 15.1}, "formation_energy_with_fermi_level_in_mid_gap_eV": 1.29, "growth_for_these_energies": {"favours_the_defect": "most", "chemical_potentials_from_elements_at_0_K_eV": {"O": -5.47}, "in_equilibrium_with": ["elemental Al"]}, "opposite_growth": {"chemical_potentials_from_elements_at_0_K_eV": {"O": -1.1}, "in_equilibrium_with": ["O₂ gas at 1000 K and 1 bar"], "adds_to_formation_energy_eV": 4.37}, "unpaired_electrons": {"+2": 0, "+1": 1, "0": 0, "-1": 1}, "capture_of_a_carrier": {"charge_before": 1, "captures": "electron", "zero_phonon_line_eV": 3.61, "relaxation_energy_eV": 2.4, "mean_phonon_energy_meV": 49, "huang_rhys_factor": 49.1, "classical_barrier_to_nonradiative_capture_eV": 0.15, "emission_peak_if_radiative_eV": 1.21, "emission_width_at_300_K_eV": 0.94}}, "ground_state": {"method": "r²SCAN", "program": "our DFT code", "energy_above_hull_meV_per_atom": 25, "magnetic_order": "none"}, "notes_on_the_results": {"notes": ["Charges from +2 to −2 were calculated, in a supercell of 80 atoms whose images lie 9.6 Å apart. There, at one mean-value k-point, away from Γ, VASP relaxed 16 defect structures with PBEsol, and then, with r²SCAN, the best at each charge that the defect held. A relaxation stops, often at its first step in the second functional, once it is predicted to gain under 4 meV more in the first or 8 meV in the second, and that gain is counted. One that runs out of steps may have up to 50 meV left. The size correction (after Kumagai and Oba) uses a static permittivity of 11.0 to 11.5 by axis. Of three sites it is on the one that is lowest at a charge of +2, by 0.07 and 1.08 eV in PBEsol. Its other charges were started only there, and on another site its levels may differ. Of the six sites that O has, only three were calculated.", "Aligned by the mean electrostatic potential, HSE06's valence-band top lies 0.92 eV below r²SCAN's, and its conduction-band bottom 0.08 eV above r²SCAN's, whose gap is 6.00 eV with the supercell's settings. Unless it is said below, a deep level stays put while those edges move, so its depth changes by that edge's shift.", "At a charge of +2, one Al atom nearby moves 1.2 Å away from the site, and then has 6 O at 1.77 to 2.15 Å. At a charge of +1, with one unpaired electron and 41% of the atoms' spin on one Al, one Al atom nearby moves 1.2 Å away from the site, and then has 5 O at 1.77 to 2.10 Å. At a charge of 0, its 3 nearest Al (at first 1.74 to 1.86 Å away) move by up to 0.1 Å outwards and 0.2 Å inwards. At a charge of −1, with one unpaired electron and 51% of the atoms' spin on three Al, its 3 nearest Al (at first 1.74 to 1.86 Å away) move by up to 0.3 Å inwards.", "At a charge of +1 the defect can capture an electron from the conduction-band bottom, which frees 3.61 eV. The atoms then move, by 7.6 amu^½ Å in mass-weighted distance, and give 2.40 eV to phonons, so the emission peaks at 1.21 eV. Of that relaxation, 0.53 eV is the correction for the cell's size, mostly for the ions' polarisation beyond it. The motion and its forces are only those within the cell. By the forces that set off that motion, the phonons' mean energy is 49 meV, and so the Huang–Rhys factor is 49. That makes the band 0.80 eV wide at half its height in the cold, and 0.94 eV at 300 K. The two states' parabolas cross 0.15 eV up, which is the classical barrier to capture without light. Any error in HSE06's gap passes into these energies. Stiff modes rule the phonons' mean energy, so the Huang–Rhys factor is a lower bound. In our tests in GaN, this method's emission peaks were 0.15 to 0.9 eV too low.", "O₂ is taken as no richer than at 1000 K and 1 bar, and all else is at 0 K. With the Fermi level less than 2.58 eV above the valence-band top its energy is below zero, so it would form until it had pushed the Fermi level back.", "Only the nearest neighbours are listed, so longer bonds may be left out. HSE06 often makes so wide a gap too narrow, by a few tenths of an eV or, in the widest, by over 2 eV, so levels may lie further from one edge or both than is given, and one just inside the true gap may be missed. The edges' error also passes into the formation energies of charged states, and of those with a shallow or localised carrier.", "The remaining notes are on the crystal's structure and ground state.", "The crystal lies 25 meV per atom above another structure of this formula, a measured one (COD 2300448) in space group R-3c."]}, "run_times": {"this_property": ["Our DFT code, r²SCAN single point (40 atoms, 24 k-points): 17 s on 4 vCPUs (AMD EPYC).", "Our DFT code, HSE06 single point (40 atoms, 16 k-points): 67 s on 16 vCPUs (AMD EPYC).", "Our DFT code, r²SCAN single point with band energies (40 atoms, 54 k-points, bands at 4 k-points): 10 s on 16 vCPUs (AMD EPYC).", "Our DFT code, r²SCAN DFPT Γ-point phonons, permittivity and Born charges with their ground state (40 atoms, 24 k-points, further k-points of its own for the field's response): 94 s on 16 vCPUs (AMD EPYC).", "pydefect, finite-size charge corrections, 17 runs: 1 to 4 s each on 4 vCPUs, summing to 36 s.", "Its runs, timed or not, include those on the perfect crystal, and any on an element, but not those behind its hull of competing phases."]}}